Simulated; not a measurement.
{"formula": "VWPt2", "space_group": "Cmmm", "property": "magnetocrystalline anisotropy and orbital moments", "method": {"name": "r²SCAN with spin–orbit coupling, in the projected form, by second variation, summed by tetrahedra", "program": "dft", "known_error": "On 20 ferromagnetic metals in our tests, given their measured structures and orders, it had the measured easy direction for 16 and the anisotropy constant within a factor of two for 10, but another order can reverse its sign. r²SCAN has no unique form for spins that can tilt. On 60 random magnets with small cells, in the DFT code but with smearing, older PAW data and coarser k-meshes, the spin–orbit part in its multicollinear form, which we trust less, differed from the projected form's by a median of 21%, and had the other sign for 6. In the projected form, second variation came within 10% of self-consistent runs for 56 of the 58 of those that had both."}, "notes": ["With so heavy an element, second variation can be a third off a self-consistent result.", "The anisotropy is for 0 K, and includes the dipolar energy. We haven't tested the orbital moments against measurements.", "The remaining notes are on the crystal's structure and ground state.", "r²SCAN can give a metal moments that are too large, or that the real one lacks, and can choose the wrong order."], "structure": {"cell": {"a": 5.408, "b": 8.074, "c": 2.711}, "sites": [["V", "2a", 0, 0, 0], ["W", "2b", 0.5, 0, 0], ["Pt", "4f", 0.25, 0.25, 0.5]], "relaxed_in": "r²SCAN", "starting_structure": "a calculated one from the Alexandria database"}, "values": {"anisotropy_constant_MJ_per_m3": 0.55, "anisotropy_energy_meV_per_magnetic_atom": 0.2, "easy_axis": "a", "hard_axis": "c", "direction_is_clear_of_the_k_point_error": true, "orbital_moments_μB": {"spins along a": {"V": 0.02, "W": -0.011}, "spins along b": {"V": -0.019, "W": -0.027}}}, "ground_state": {"method": "r²SCAN", "program": "dft", "energy_above_hull_meV_per_atom": 50, "magnetic_order": "antiferromagnetic"}, "notes_on_the_results": {"notes": ["In the calculated order, spins are opposed in all of the V–V pairs at 2.71 Å. The real crystal's pattern can be another.", "Spin–orbit coupling is added to the collinear state by second variation. In r²SCAN the spin moments within atomic spheres are V ±1.27, W ±0.18 μB.", "The easiest direction is a. Spins along b cost 0.202 meV per magnetic atom more, and along c, the hardest, 0.306. The barrier between the first two is K = 0.55 MJ/m³, to within about 0.09 from the k-points and how they are summed.", "In meV per magnetic atom, the energy along b less that along a is made of +0.274 from spin–orbit coupling in second variation with smearing, −0.068 from removing the smearing and −0.004 from the dipolar fields between the atoms (without a sample's shape). Half the change in each element's spin–orbit energy is V −0.064, W +0.105, Pt +0.197. That splits what two elements cause together equally between them, and would add up to the first part if second order were exact.", "Orbital moments are means over a site's atoms, projected on orthogonalised (Löwdin) atomic orbitals, in second variation, and positive where parallel to the atom's spin.", "The dipolar part is summed over the spin density of the run without spin–orbit coupling. It leaves out each atom's field on itself, taking an atom to be all the points that lie nearest to it.", "In its projected form, r²SCAN sees the spin density only along the direction that is being tested, so a tilt of the spins away from that direction has no exchange field.", "The finest k-mesh has 9,261 points. The directions' energies are summed on it by tetrahedra, which have no smearing but converge more slowly with the k-mesh. The density, the spin and orbital moments and the elements' shares have a Gaussian smearing of 0.1 eV. The PAW data and the cutoff, of 627 eV, are the defaults of the DFT code."]}, "run_times": {"this_property": ["r²SCAN single point (8 atoms, 7×7×7 k-mesh, spin-polarised): 19 s on 4 vCPUs (Intel Xeon).", "NumPy and SciPy, dipolar sum over the spin density: 3 s on 4 vCPUs (Intel Xeon).", "r²SCAN single point with force-theorem magnetic anisotropy, continued from the converged state, 2 runs (8 atoms, 7×7×7 k-mesh, spin-polarised): 4.0 min (14×14×14 k-mesh for the non-self-consistent bands) and 8.6 min (21×21×21 k-mesh for the non-self-consistent bands) on 4 vCPUs (Intel Xeon).", "Together these used 52 vCPU-minutes."]}}